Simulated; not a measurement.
{"formula": "CaFeTa2N4", "space_group": "Cmcm", "property": "altermagnetism and spin splitting", "method": {"name": "r²SCAN", "program": "dft", "known_error": "Its classing of a given order agreed with a second analysis for all 137 antiferromagnets in our tests, so it is as sure as the calculated order and structure."}, "notes": ["The values leave out spin–orbit coupling.", "The remaining notes are on the crystal's structure and ground state.", "r²SCAN can give a metal moments that are too large, or that the real one lacks, and can choose the wrong order.", "r²SCAN puts the magnetic metals Cr, Fe and Co too low in energy beside many of their compounds, so this crystal's energy above the hull may be too high."], "caution": "The crystal's structure or ground state is in some doubt; see the notes after the results.", "values": {"is_altermagnet": false, "largest_spin_moment_within_a_sphere_μB": 1.86}, "structure": {"cell": {"a": 3.097, "b": 10.681, "c": 10.786}, "sites": [["Ca", "4c", 0, 0.1093, 0.25], ["Fe", "4c", 0, 0.8426, 0.25], ["Ta", "8f", 0, 0.3694, 0.0534], ["N", "4a", 0, 0, 0], ["N", "4c", 0, 0.4447, 0.25], ["N", "8f", 0, 0.2705, 0.6088]], "relaxed_in": "r²SCAN", "starting_structure": "a calculated one from the Alexandria database"}, "ground_state": {"method": "r²SCAN", "program": "dft", "energy_above_hull_meV_per_atom": 123, "magnetic_order": "antiferromagnetic"}, "notes_on_the_results": {"notes": ["In the calculated order, spins are opposed in all of the Fe–Fe pairs at 3.10 Å. The real crystal's pattern can be another.", "It isn't an altermagnet, since a translation takes one spin's atoms to the other's, which makes the two spins' bands the same at every k-point. None of the orders that were searched is one.", "The remaining notes are on the crystal's structure and ground state.", "In its magnetic order, a distortion shifts atoms by up to 0.01 Å, which is averaged out in the structure that is given.", "The ground state's bands, in r²SCAN, touch or overlap only slightly, and that functional can close a real gap."]}}